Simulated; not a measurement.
{"formula": "BeSnF4", "space_group": "P2_1/m", "property": "spin–orbit splittings at the band edges", "method": {"name": "r²SCAN with spin–orbit coupling", "program": "dft", "known_error": "In our tests on 11 semiconductors with no atom heavier than tellurium, r²SCAN's split-off energies were typically 5% under the measured ones (in Carrier and Wei, arXiv:cond-mat/0403409), while its gaps are usually too narrow, and its spin splittings have had only one test against measurement (Sakano et al., arXiv:1205.3005)."}, "notes": ["The bands, and so the gap, were made self-consistent with spin–orbit coupling, with no atom moved.", "The crystal has an inversion, which with time reversal keeps every level twofold, so no band's spins are split.", "Coordinates of k are in the reciprocal axes of the conventional cell.", "The remaining notes are on the crystal's structure and ground state.", "The gap of a halide in r²SCAN+rVV10 is typically 25 to 35% too narrow, by our tests."], "structure": {"cell": {"a": 4.805, "b": 6.857, "c": 5.057, "beta": 94.58}, "sites": [["Be", "2e", 0.2317, 0.25, 0.0965], ["Sn", "2e", 0.7281, 0.25, 0.6254], ["F", "2e", 0.3494, 0.25, 0.8157], ["F", "2e", 0.9088, 0.25, 0.0338], ["F", "4f", 0.3298, 0.0708, 0.2628]], "relaxed_in": "r²SCAN+rVV10", "starting_structure": "a calculated one from the Alexandria database"}, "values": {"r²SCAN_gap_without_the_coupling_eV": 4.89, "r²SCAN_gap_with_the_coupling_eV": 4.85, "valence_top_at": "near k = (0, 0.21, 0.5)", "conduction_bottom_at": "zone-boundary point k = (0.5, 0.5, 0)", "valence_spin_splitting_meV": 0, "valence_spin_splitting_coefficient_α_eV_Å": 0, "conduction_spin_splitting_meV": 0, "conduction_spin_splitting_coefficient_α_eV_Å": 0}, "ground_state": {"method": "r²SCAN+rVV10", "program": "dft", "energy_above_hull_meV_per_atom": 10, "magnetic_order": "none"}, "notes_on_the_results": {"notes": ["Without the coupling, neither edge is a threefold level that lies clear of the other bands, so no split-off energy is given."]}, "run_times": {"this_property": ["r²SCAN single point, 2 runs (12 atoms): 7 s (60 k-points) and 19 s (240 k-points) on 4 vCPUs (Intel Xeon).", "r²SCAN single point with band energies (12 atoms, 60 k-points, bands at 126 k-points): 8 s on 16 vCPUs (Intel Xeon).", "r²SCAN single point with band energies (12 atoms, 60 k-points, bands at 20 k-points): 11 s on 4 vCPUs (Intel Xeon).", "r²SCAN+SOC single point with band energies (12 atoms, 60 k-points, with a search for the band edges over many further k-points): 12 s on 16 vCPUs (AMD EPYC).", "Together these used 7.8 vCPU-minutes."]}}